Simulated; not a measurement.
{"formula": "UPTe", "space_group": "I4/mmm", "property": "electric field gradients and quadrupole couplings", "method": {"name": "r²SCAN", "program": "dft", "known_error": "In our tests on 74 crystals, none a known magnet or with a U, 83 quadrupole couplings lay typically 10% from the measured ones, but small ones can be far off, and in four salts with nearly degenerate d orbitals Fe's Mössbauer splittings were mostly 1.6 to 3 times too large."}, "notes": ["The gradients are for atoms at rest. Vzz is the tensor's principal value of largest size.", "Spin–orbit coupling is left out, which can move the gradients at and beside U and Te. In our tests it moved some heavy elements' by next to nothing, and Bi's in Bi₂Se₃ by over half.", "The remaining notes are on the crystal's structure and ground state.", "A partly filled 5f shell has several states in r²SCAN, and a calculation can end in one that is up to 0.1 eV per atom above the lowest, with another gap and another ranking of the magnetic orders. In our tests, r²SCAN's volumes for metals with moments on uranium ran from 4% too small to 7% too large.", "DFT can miss strong correlation in the 5f bands of uranium, so the real states at the Fermi level may be quite different.", "r²SCAN can give a metal moments that are too large, or that the real one lacks, and can choose the wrong order."], "caution": "Some of these results are doubtful; see the notes after them.", "values": {"sites": {"U": {"Vzz_1e21_V_per_m2": null}, "P": {"Vzz_1e21_V_per_m2": 11.8, "asymmetry": 0.87}, "Te": {"Vzz_1e21_V_per_m2": 1.42, "asymmetry": 0.6}}}, "structure": {"cell": {"a": 4.141, "c": 17.098}, "sites": [["U", "4e", 0, 0, 0.1115], ["P", "4c", 0, 0.5, 0], ["Te", "4e", 0, 0, 0.3161]], "relaxed_in": "r²SCAN", "starting_structure": "a measured one from the Crystallography Open Database"}, "ground_state": {"method": "r²SCAN", "program": "dft", "energy_above_hull_meV_per_atom": 6, "magnetic_order": "antiferromagnetic"}, "notes_on_the_results": {"notes": ["In 10²¹ V/m², Vzz comes out as +8.74 (asymmetry 0.10) at U. That isn't given as a value, since the f shell may be partly filled, and this calculation can't be relied on for which of its orbitals are filled.", "By Löwdin's projections, P's p orbital along the axis of Vzz holds 0.94 electrons, and the two across it 1.21 each on average. These counts move charge from anions to cations, so they compare only between sites with like neighbours, and to about 0.03 electron. In our tests such counts followed large changes of a gradient, but not always those of about 10%.", "At Te, a coarser mesh of k-points may change the gradient by up to a quarter, or by 0.04 × 10²¹ V/m² where it is small.", "The gradients are those of the magnetic state, whose order, uneven filling of the orbitals or slight distortion can give a site a gradient or an asymmetry that the structure's symmetry forbids. Where it makes a site's atoms differ, the largest is given. Vzz runs from ±10.3 to 11.8 at P.", "Where the asymmetry is near 1, Vzz's sign and axis say little.", "The remaining notes are on the crystal's structure and ground state.", "The ground state's moments on uranium are the spins alone, without the orbital moments that spin–orbit coupling brings. The real moments on uranium, and their order, may be quite different, and in many such metals they vanish.", "A distortion to a lower symmetry strains the crystal by up to 0.5%, which is averaged out in the structure that is given."]}, "run_times": {"this_property": ["r²SCAN single point with electric field gradients, 2 runs (12 atoms, spin-polarised): 2.4 min (288 k-points) and 5.3 min (648 k-points) on 16 vCPUs (AMD EPYC).", "r²SCAN single point (12 atoms, 288 k-points, spin-polarised): 89 s on 16 vCPUs (AMD EPYC).", "Together these used 2.4 vCPU-hours."]}}